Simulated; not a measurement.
{"formula": "Y2Ag5F12", "space_group": "C2/m", "property": "dielectric response", "method": {"name": "r²SCAN finite displacements for the vibrations and the Born charges, by forces and Berry phases, and HSE06 perturbation theory for the electronic permittivity, at 0 K, in its magnetic order and averaged over that order's domains", "program": "dft", "known_error": "In our tests of this method on magnetic insulators in which HSE06 gave a value, most of them with a U, the electronic permittivity was typically 5% from the measured one (12 crystals, whose mean errors reached 10%), and the static one typically 7% (15, many measured at room temperature, whose mean errors reached 21%), but no tested crystal had a moment on a 4d or 5d metal."}, "notes": ["Perturbation theory here doesn't take r²SCAN with spin, so the electronic permittivity is HSE06's, on the same structure.", "The indices and the reflectance, at normal incidence, hold well below the gap and above the vibrations, and the polarisability is by Clausius and Mossotti's relation. A single permittivity is a mean over directions, and the single index and the reflectance follow from the mean electronic permittivity. The principal indices are listed lowest first, and the birefringence is their spread.", "Tensors have x along a and y in the plane of a and b, and a Born tensor is that of the atom at its site's listed position, with a row for each direction of the field. An element's sites are numbered in the structure's order.", "The listed frequencies are harmonic, at Γ and transverse, with each degenerate set given once, and a negative one is imaginary. Stability away from Γ wasn't calculated.", "The remaining notes are on the crystal's structure and ground state.", "r²SCAN can choose the wrong magnetic order, or give one to a crystal that really has none."], "caution": "Some of these results are doubtful; see the notes after them.", "structure": {"cell": {"a": 10.252, "b": 6.998, "c": 8.342, "beta": 89.07}, "sites": [["Ag", "2a", 0, 0, 0], ["Ag", "4i", 0.2629, 0, 0.8428], ["Ag", "4i", 0.2975, 0, 0.1685], ["Y", "4h", 0, 0.2449, 0.5], ["F", "4i", 0.105, 0, 0.3979], ["F", "4i", 0.4021, 0, 0.6023], ["F", "8j", 0.126, 0.2191, 0.0837], ["F", "8j", 0.1352, 0.2292, 0.6928]], "relaxed_in": "r²SCAN", "starting_structure": "a calculated one from the Alexandria database"}, "values": {"static_permittivity": null, "electronic_permittivity": 3.01, "ionic_permittivity": null, "refractive_index": 1.73, "principal_refractive_indices": [1.556, 1.77, 1.863], "birefringence": 0.307, "reflectance_below_the_gap": 0.072, "electronic_polarisability_Å3_per_formula_unit": 28.6, "static_permittivity_tensor": null, "electronic_permittivity_tensor": [[3.0, 0, 0.28], [0, 3.47, 0], [0.28, 0, 2.56]], "born_charges_e": [{"site": "Ag1", "mean": 2.04, "tensor": [[2.5, 0, 0.53], [0, 2.58, 0], [0.42, 0, 1.03]]}, {"site": "Ag2", "mean": 1.14, "tensor": [[1.21, 0, 0.12], [0, 0.83, 0], [0.03, 0, 1.39]]}, {"site": "Ag3", "mean": 1.33, "tensor": [[1.36, 0, 0.02], [0, 1.58, 0], [0.13, 0, 1.04]]}, {"site": "Y", "mean": 3.91, "tensor": [[3.43, 0, 1.0], [0, 4.05, 0], [0.6, 0, 4.26]]}, {"site": "F1", "mean": -1.27, "tensor": [[-1.04, 0, 0.21], [0, -1.6, 0], [0.36, 0, -1.16]]}, {"site": "F2", "mean": -1.29, "tensor": [[-0.86, 0, 0.07], [0, -1.68, 0], [0.45, 0, -1.34]]}, {"site": "F3", "mean": -1.02, "tensor": [[-1.26, -0.01, 0], [-0.61, -1.15, -0.26], [-0.08, 0.02, -0.66]]}, {"site": "F4", "mean": -1.4, "tensor": [[-1.42, 0.21, -0.85], [-0.05, -1.08, -0.01], [-0.81, 0.09, -1.69]]}], "infrared_active_frequencies_cm-1": [30, 51, 55, 73, 76, 86, 88, 99, 106, 121, 123, 124, 142, 161, 175, 196, 209, 220, 267, 325, 343, 356, 357, 374, 380, 415, 466], "permittivity_that_each_adds": null, "other_optical_frequencies_cm-1": [-51, 37, 38, 47, 62, 65, 81, 83, 108, 120, 128, 141, 144, 151, 189, 199, 217, 229, 271, 274, 324, 331, 351, 381, 391, 408, 467], "highest_polar_longitudinal_frequency_cm-1": 523}, "ground_state": {"method": "r²SCAN", "program": "dft", "energy_above_hull_meV_per_atom": 125, "magnetic_order": "antiferromagnetic"}, "notes_on_the_results": {"notes": ["The static permittivity is too unsure to count as a result. A vibration at Γ is imaginary, at 51i cm⁻¹, so in r²SCAN the crystal would distort, unless zero-point motion or heat holds it. The ions' response holds only at a minimum. Moving the atoms along the vibration at 51i cm⁻¹ would lower the space group to P-1. As calculated, the static permittivity would be 7.35 along b, and from 8.90 to 26.7 in the plane of a and c, with a mean of 14.3.", "The lowest optical vibration's kinetic energy is 59% Y and 40% F, and the highest one's 99% F.", "By site, the lowest vibration's kinetic energy is 59% Y and 21% F4.", "Where the gap without exact exchange is narrow or closed, as it is here, HSE06's electronic permittivity can be far off.", "The structure's symmetry forbids piezoelectricity.", "For comparison, the crystal was relaxed again and calculated wholly in PBEsol, with a U of 5 eV on Ag. Its volume there is 3.5% smaller, and its space group is P-1. Its gap on the k-mesh is then 1.50 eV. That gives a mean electronic permittivity of 2.97 and a static one of 8.89, with the lowest vibration at 34 cm⁻¹. That relaxation, and any run in PBEsol with phonons or Berry phases, count in this record's times, but not in its values.", "The remaining notes are on the crystal's structure and ground state.", "Without a U, the gap in r²SCAN of a compound with moments on an open d shell can be several times too narrow."]}, "run_times": {"this_property": ["r²SCAN finite-difference Γ-point phonons with their ground state (38 atoms, 72 k-points, spin-polarised): 3.4 h on 16 vCPUs (Intel Xeon).", "r²SCAN single point with Berry-phase polarisation, 58 runs (38 atoms, 120 k-points, spin-polarised): 1.8 to 8.5 min each on 16 vCPUs, summing to 4.1 h.", "HSE06 single point (38 atoms, 16 k-points, spin-polarised): 3.1 min on 16 vCPUs (Intel Xeon).", "HSE06 DFPT permittivity and Born charges with their ground state (38 atoms, 16 k-points, further k-points of its own for the field's response, spin-polarised): 69 min on 32 vCPUs (Intel Xeon).", "PBEsol+U single point, 3 runs (38 atoms, spin-polarised): from 19 s (16 k-points) to 1.8 min (72 k-points) on 16 vCPUs (Intel Xeon), summing to 2.5 min.", "PBEsol+U search for the lowest filling of the orbitals (38 atoms, 4 k-points, spin-polarised, light settings): 58 s on 4 vCPUs (Intel Xeon).", "PBEsol+U relaxation, 2 runs (38 atoms, 16 k-points, spin-polarised): 13 s (2 steps) and 2.3 min (23 steps) on 16 vCPUs.", "PBEsol+U single point with band energies, 2 runs (38 atoms, 72 k-points, spin-polarised): 2.3 min (bands at 80 k-points) and 2.6 min (bands at 36 k-points) on 16 vCPUs (Intel Xeon).", "PBEsol+U DFPT Γ-point phonons, permittivity and Born charges with their ground state (38 atoms, 30 k-points, further k-points of its own for the field's response, spin-polarised): 31 min on 16 vCPUs (Intel Xeon).", "Together these used 169 vCPU-hours."]}}